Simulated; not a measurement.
{"formula": "W2CrRh9", "space_group": "P4/mmm", "property": "magnetocrystalline anisotropy and orbital moments", "method": {"name": "r²SCAN with spin–orbit coupling, in the projected form, by second variation, summed by tetrahedra", "program": "dft", "known_error": "On 20 ferromagnetic metals in our tests, given their measured structures and orders, it had the measured easy direction for 16 and the anisotropy constant within a factor of two for 10, but another order can reverse its sign. r²SCAN has no unique form for spins that can tilt. On 60 random magnets with small cells, in the DFT code but with smearing, older PAW data and coarser k-meshes, the spin–orbit part in its multicollinear form, which we trust less, differed from the projected form's by a median of 21%, and had the other sign for 6. In the projected form, second variation came within 10% of self-consistent runs for 56 of the 58 of those that had both."}, "notes": ["With so heavy an element, second variation can be a third off a self-consistent result.", "The anisotropy is for 0 K, and includes the dipolar energy. We haven't tested the orbital moments against measurements.", "An element's sites are numbered as they come in the structure.", "The remaining notes are on the crystal's structure and ground state.", "r²SCAN puts the magnetic metals Cr, Fe and Co too low in energy beside many of their compounds, so one that has been made can seem unstable, most of all where that element is among its competing phases.", "r²SCAN can give a metal moments that are too large, or that the real one lacks, and can choose the wrong order."], "caution": "The crystal's structure or ground state is in some doubt; see the notes after the results.", "values": {"anisotropy_constant_MJ_per_m3": 1.27, "anisotropy_energy_meV_per_magnetic_atom": 1.3, "easy_axis": "c", "direction_is_clear_of_the_k_point_error": true, "spin_magnetisation_T": 0.18, "orbital_moments_μB": {"spins along c": {"W": -0.012, "Cr": 0.026, "Rh1": 0.041, "Rh3": -0.001, "Rh4": 0.015}, "spins along a": {"W": -0.014, "Cr": 0.02, "Rh1": 0.028, "Rh3": 0.003, "Rh4": 0.017}}}, "structure": {"cell": {"a": 3.827, "c": 11.445}, "sites": [["W", "2g", 0, 0, 0.3278], ["Cr", "1a", 0, 0, 0], ["Rh", "1c", 0.5, 0.5, 0], ["Rh", "2e", 0, 0.5, 0.5], ["Rh", "2h", 0.5, 0.5, 0.3347], ["Rh", "4i", 0, 0.5, 0.1695]], "relaxed_in": "r²SCAN", "starting_structure": "a calculated one from the Alexandria database"}, "ground_state": {"method": "r²SCAN", "program": "dft", "energy_above_hull_meV_per_atom": 15, "magnetic_order": "ferromagnetic", "kind_of_order_is_decided_in_this_method": false}, "notes_on_the_results": {"notes": ["Spin–orbit coupling is added to the collinear state by second variation. In r²SCAN the spin moments within atomic spheres are W 0.07, Cr 3.00, Rh1 −0.20, Rh3 −0.04, Rh4 −0.11 μB.", "The easy axis is c. Spins at right angles to it, along a, cost 1.33 meV per magnetic atom more, so K = 1.27 MJ/m³, to within about 0.26 from the k-points and how they are summed.", "In meV per magnetic atom, the energy along a less that along c is made of +0.80 from spin–orbit coupling in second variation with smearing, +0.55 from removing the smearing and −0.03 from the dipolar fields between the atoms (without a sample's shape). Half the change in each element's spin–orbit energy is W +0.22, Cr −0.01, Rh +0.49. That splits what two elements cause together equally between them, and would add up to the first part if second order were exact. The shares leave out what removing the smearing adds, so they are at best a rough guide to which element causes the anisotropy.", "Orbital moments are means over a site's atoms, projected on orthogonalised (Löwdin) atomic orbitals, in second variation, and positive where parallel to the atom's spin.", "The anisotropy field 2|K|/M would be 17.9 T and the hardness 7.10, but no field, magnetic hardness or energy product is given as a value where μ₀M is under 0.2 T.", "The dipolar part is summed over the spin density of the run without spin–orbit coupling. It leaves out each atom's field on itself, taking an atom to be all the points that lie nearest to it.", "In its projected form, r²SCAN sees the spin density only along the direction that is being tested, so a tilt of the spins away from that direction has no exchange field.", "The finest k-mesh has 7,776 points. The directions' energies are summed on it by tetrahedra, which have no smearing but converge more slowly with the k-mesh. The density, the spin and orbital moments and the elements' shares have a Gaussian smearing of 0.1 eV. The PAW data and the cutoff, of 528 eV, are the defaults of the DFT code.", "The remaining notes are on the crystal's structure and ground state.", "The magnetic order is undecided, since the lowest states are too close to rank with confidence."]}, "run_times": {"this_property": ["r²SCAN single point (12 atoms, 288 k-points, spin-polarised): 50 s on 4 vCPUs (Intel Xeon).", "NumPy and SciPy, dipolar sum over the spin density: 8 s on 4 vCPUs (Intel Xeon).", "r²SCAN single point with force-theorem magnetic anisotropy, continued from the converged state, 2 runs (12 atoms, 288 k-points, spin-polarised): 6.4 min (2,304-point k-mesh for the non-self-consistent bands) and 16 min (7,776-point k-mesh for the non-self-consistent bands) on 4 vCPUs (Intel Xeon).", "Together these used 91 vCPU-minutes."]}}